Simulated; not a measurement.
{"series": "A radical breaks one of a surface atom's bonds (the etchant: H; the surface: 4H-SiC(0001), with one F on each top Si atom; the site: 1; the bond: to *C (a back bond); the atom's end groups: F; the atom's bonds to the solid: 3)", "what_changes": "the atom that the radical attacks", "about": "These values are gathered from the members' own records, and the series may have further members that aren't given here. A pair of members is compared in the methods that have both. The methods disagree on it if two put it in opposite orders, each by more than any stated margin, and it's otherwise too close to tell if one is within that margin. Signs are counted likewise. A percentage is null where the mean size is within the margin. Agreement between methods doesn't show that they're right.", "quantities": [{"quantity": "the reaction energy, in eV", "methods_and_checks": [{"for": ["its neighbour"], "about": "Plane-wave PAW DFT on slabs in VASP 6.6.1, with no zero-point terms. A learned potential proposed the structures, r²SCAN+rVV10 converged them, and any other method is a single point on those. For five abstractions of H from silanes and germane by H or Br atoms in the gas, whose measured activation energies are 0.03 to 0.22 eV, r²SCAN+rVV10 and HSE06-D3(BJ) gave no barrier, and CCSD(T) on r²SCAN+rVV10's paths was 67% too low, so all missed our mark. The highest step of one atom's removal didn't predict the measured activation energies of eight whole etches of Si and SiO₂, and missed our mark. Three of those, all by halogens or their atoms, had a stage for which no path to a stable product was found, and the other five were off by 0.8 eV on average (about 80%). These checks, and any counts of repeated searches, are from calculations in our DFT code, another code. The quickest 26 of 28 steps that were searched afresh in both codes had the same sort of outcome, though in one a search found only a part of the path. Their r²SCAN+rVV10 barriers and other energies differed by a mean 0.018 eV (under 2%), and by at most 0.05 eV but for two reaction energies (0.13 and 0.28 eV), whose searches probably found different products. The other 2 weren't compared. RPBE has no dispersion term, so can put a state that dispersion binds, as it does a large adsorbed molecule, far too high. The methods' agreement is therefore also counted without it."}, {"for": ["the reacting one"], "about": "Plane-wave PAW DFT on slabs in VASP 6.6.1, with no zero-point terms. A learned potential proposed the structures, r²SCAN+rVV10 converged them, and any other method is a single point on those. For five abstractions of H from silanes and germane by H or Br atoms in the gas, whose measured activation energies are 0.03 to 0.22 eV, r²SCAN+rVV10 and HSE06-D3(BJ) gave no barrier, and CCSD(T) on r²SCAN+rVV10's paths was 67% too low, so all missed our mark. The highest step of one atom's removal didn't predict the measured activation energies of eight whole etches of Si and SiO₂, and missed our mark. Three of those, all by halogens or their atoms, had a stage for which no path to a stable product was found, and the other five were off by 0.8 eV on average (about 80%). These checks, and any counts of repeated searches, are from calculations in our DFT code, another code. The quickest 26 of 28 steps that were searched afresh in both codes had the same sort of outcome, though in one a search found only a part of the path. Their r²SCAN+rVV10 barriers and other energies differed by a mean 0.018 eV (under 2%), and by at most 0.05 eV but for two reaction energies (0.13 and 0.28 eV), whose searches probably found different products. The other 2 weren't compared. RPBE has no dispersion term, so can put a state that dispersion binds, as it does a large adsorbed molecule, far too high. The methods' agreement is therefore also counted without it. A value “on a cluster” is a hybrid's on the slab, corrected to the named method on a cluster that is cut from it, and so isn't independent of that hybrid's."}], "members": [{"member": "its neighbour", "note": "Its own record lists a doubt. It ends as Si85–H121–C73, with the radical bridging the two atoms whose bond has parted.", "r²SCAN+rVV10": 0.9, "HSE06-D3(BJ)": 1.04, "rev-vdW-DF2": 0.82, "RPBE": 1.13}, {"member": "the reacting one", "note": "Its own record lists a doubt.", "r²SCAN+rVV10": 0.79, "HSE06-D3(BJ)": 0.98, "rev-vdW-DF2": 0.77, "RPBE": 1.16, "ωB97M-V on a cluster": 0.98}], "agreement": {"margin": 0.03, "all methods but RPBE and ωB97M-V on a cluster": {"on_each_member's_sign": {"agree": 2, "disagree": 0}, "on_each_pair's_order": {"agree": 1, "disagree": 0}}, "all methods": {"on_each_member's_sign": {"agree": 2, "disagree": 0}, "on_each_pair's_order": {"agree": 0, "disagree": 0, "too_close_to_tell": 1}}, "HSE06-D3(BJ) against r²SCAN+rVV10": {"on_each_member's_sign": {"agree": 2, "disagree": 0}, "on_each_pair's_order": {"agree": 1, "disagree": 0}, "mean_difference": 0.165, "mean_absolute_difference_as_percent_of_the_mean_size": 19.5, "mean_absolute_difference_in_changes_between_members_as_percent_of_their_mean_size": 45.5}, "rev-vdW-DF2 against r²SCAN+rVV10": {"on_each_member's_sign": {"agree": 2, "disagree": 0}, "on_each_pair's_order": {"agree": 1, "disagree": 0}, "mean_difference": -0.05, "mean_absolute_difference_as_percent_of_the_mean_size": 5.9, "mean_absolute_difference_in_changes_between_members_as_percent_of_their_mean_size": 54.5}, "RPBE against r²SCAN+rVV10": {"on_each_member's_sign": {"agree": 2, "disagree": 0}, "on_each_pair's_order": {"agree": 0, "disagree": 0, "too_close_to_tell": 1}, "mean_difference": 0.3, "mean_absolute_difference_as_percent_of_the_mean_size": 35.5, "mean_absolute_difference_in_changes_between_members_as_percent_of_their_mean_size": 127.3}}}]}